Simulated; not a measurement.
{"subject": "Segregation of Si to the coincidence interface of Cu(111) with C-terminated 3C-SiC(-1-1-1)", "series": ["Guests at the coincidence interface of Cu(111) with C-terminated 3C-SiC(-1-1-1), in which the guest changes", "Si at the interfaces of Cu (fcc), in which the other material or the faces that meet changes"], "method": "Plane-wave PAW r²SCAN, at a cutoff of 450 eV, with no spin–orbit coupling, zero-point energy or entropy. The periodic cell has 163 sites and one guest for every 0.72 nm² of the interface, 9.1 Å from its images. Its size is fixed, and its second interface, whose atoms are held, is 14.4 Å away across the Cu. The learned potential PET-MAD proposed forms at the interface from 68 starts. r²SCAN relaxed 8 of those forms, mostly the likeliest to be lowest. The perfect crystal, in a cell of 108 sites, was searched likewise. The starts had the guest both on sites and in holes, and an atom that it replaces goes to the perfect crystal. A guest beside a vacancy wasn't tried, and a large one may lie lower there. Nor was it tried on the sites of the SiC or inside that, where it may lie lower. Relaxations ran to 0.015 eV/Å, looser than the program's default, on 6 k-points with a Gaussian smearing of 0.25 eV. Each energy is a single point on 34 k-points, at a smearing of 0.15 eV, with a search for lower electronic states, extrapolated to no smearing. In those the program solves a few k-points and interpolates to the rest, which isn't its default, and the search's trials take a coarser mesh. The other cells' meshes are about as dense. The other methods are such single points on r²SCAN's lowest structures, scaled to their own volume of Cu: PBEsol (390 eV, lengths × 0.9964) and RPBE (390 eV, lengths × 1.0269). Neighbours are an element's atoms up to 1.25 times as far as its nearest. A segregation energy is a form's energy less that of the guest's lowest form in the perfect crystal, so a negative one means that the interface binds it. Whether the guest would dissolve or precipitate isn't tested.", "known_errors": "In our tests on 6 cases at interfaces, twice the area moved the lowest segregation energy by 0.04 eV on average (8% of the mean size, and at most 0.11 eV), and the change in the work of separation by 0.07 eV on average (8% of the mean size, and at most 0.18 eV). Harder searches on other potentials found a form over 0.05 eV lower, in the bulk or at the interface, in none of 20 random cases, and on the faces in 4 of 20. None of those tests had a compound wire or SiO2. ", "lab_check": "Too few measurements could be compared to pass or fail our segregation energies at interfaces. Against the only one, a loosely measured enthalpy at Al's interface with Al₂O₃, r²SCAN bound the guest too weakly, by 57% of the measured size.", "clean_interface": {"method": "r²SCAN", "surface_cells_of_wire_and_partner": [13, 9], "angle_between_their_shortest_lattice_vectors_deg": 13.9, "wire_strain_percent": 0, "partner_principal_strains_percent": [-1.4, -1.4], "wire_thickness_A": 14.4, "partner_thickness_A": 10.3, "wire_atoms_in_a_full_layer": 13, "wire_atoms_added_at_the_interface": 0, "wires_outer_layers": [{"atoms": 13, "spacing_from_the_partners_first_layer_A": 1.86}], "pairs_across_the_interface": {"Cu-C": {"shortest_A": 1.98, "within_2.5_A": {"pairs_per_nm2": 26.4, "mean_A": 2.25}}, "Cu-Si": {"shortest_A": 2.51, "within_2.92_A": {"pairs_per_nm2": 16.7, "mean_A": 2.69}}}, "work_of_separation_J_m2": 3.07, "work_of_parting_one_layer_within_the_wire_J_m2": 3.39, "found_by": "learned potentials' searches over translations and the number of the wire's atoms, with the lowest forms relaxed in r²SCAN. The orientation and termination were chosen, and the interface was kept sharp."}, "in_the_perfect_crystal": [{"form": "in place of Cu", "r²SCAN": {"site_without_the_guest": {"neighbours": "12 Cu at a mean 2.53 Å", "Voronoi_volume_A3": 11.4}, "guest_to_neighbours_A": {"Cu": [2.52, 2.52, 2.52, 2.52, 2.52, 2.52, 2.52, 2.52, 2.52, 2.52, 2.52, 2.52]}, "guest_Voronoi_volume_A3": 11.3, "largest_move_of_the_host_A": 0.02, "guest_Bader_charge_e": 0.1, "guest_Hirshfeld_moment_muB": 0.0}, "PBEsol": {"guest_Hirshfeld_moment_muB": 0.0}, "RPBE": {"guest_Hirshfeld_moment_muB": 0.0}}], "at_the_interface": [{"form": "in place of Cu, 1.0 Å from the plane (the tightest site)", "such_places_per_nm2": 1.39, "r²SCAN": {"site_without_the_guest": {"neighbours": "1 C at a mean 1.98 Å and 9 Cu at a mean 2.53 Å", "Voronoi_volume_A3": 11.2}, "guest_to_neighbours_A": {"C": [1.91], "Cu": [2.51, 2.51, 2.51, 2.53, 2.53, 2.53, 2.56, 2.56, 2.56]}, "guest_Voronoi_volume_A3": 11.1, "largest_move_of_the_host_A": 0.04, "guest_Bader_charge_e": 0.75, "guest_Hirshfeld_moment_muB": 0.0, "segregation_energy_eV": -0.56}, "PBEsol": {"guest_Hirshfeld_moment_muB": 0.0}, "RPBE": {"guest_Hirshfeld_moment_muB": 0.0}}, {"form": "in place of Cu, 1.0 Å from the plane", "such_places_per_nm2": 4.17, "r²SCAN": {"site_without_the_guest": {"neighbours": "1 C at a mean 2.04 Å, 9 Cu at a mean 2.53 Å and 2 Si at a mean 2.98 Å", "Voronoi_volume_A3": 11.3}, "guest_off_that_site_A": 0.35, "guest_to_neighbours_A": {"C": [1.92], "Cu": [2.43, 2.48, 2.49, 2.51, 2.53, 2.56, 2.56, 2.59, 2.61]}, "guest_Voronoi_volume_A3": 11.1, "largest_move_of_the_host_A": 0.43, "guest_Bader_charge_e": 0.75, "guest_Hirshfeld_moment_muB": 0.0, "segregation_energy_eV": -0.31}}, {"form": "in place of Cu, 1.0 Å from the plane", "such_places_per_nm2": 4.17, "r²SCAN": {"site_without_the_guest": {"neighbours": "1 C at a mean 2.04 Å and 9 Cu at a mean 2.53 Å", "Voronoi_volume_A3": 11.3}, "guest_off_that_site_A": 0.32, "guest_to_neighbours_A": {"C": [1.92], "Cu": [2.42, 2.5, 2.52, 2.52, 2.53, 2.53, 2.54, 2.59, 2.62]}, "guest_Voronoi_volume_A3": 11.1, "largest_move_of_the_host_A": 0.4, "guest_Bader_charge_e": 0.75, "guest_Hirshfeld_moment_muB": 0.0, "segregation_energy_eV": -0.3}}, {"form": "in place of Cu, 3.0 Å from the plane", "such_places_per_nm2": 4.17, "r²SCAN": {"site_without_the_guest": {"neighbours": "12 Cu at a mean 2.52 Å", "Voronoi_volume_A3": 11.4}, "guest_to_neighbours_A": {"Cu": [2.46, 2.47, 2.5, 2.51, 2.51, 2.52, 2.52, 2.52, 2.53, 2.54, 2.54, 2.58]}, "guest_Voronoi_volume_A3": 11.3, "largest_move_of_the_host_A": 0.07, "guest_Bader_charge_e": 0.08, "guest_Hirshfeld_moment_muB": 0.0, "segregation_energy_eV": -0.1}}, {"form": "in place of Cu, 3.0 Å from the plane", "such_places_per_nm2": 4.17, "r²SCAN": {"site_without_the_guest": {"neighbours": "12 Cu at a mean 2.53 Å", "Voronoi_volume_A3": 11.4}, "guest_to_neighbours_A": {"Cu": [2.43, 2.5, 2.5, 2.51, 2.52, 2.52, 2.53, 2.53, 2.53, 2.53, 2.54, 2.57]}, "guest_Voronoi_volume_A3": 11.3, "largest_move_of_the_host_A": 0.08, "guest_Bader_charge_e": 0.11, "guest_Hirshfeld_moment_muB": 0.0, "segregation_energy_eV": -0.06}}, {"form": "in place of Cu, 3.0 Å from the plane", "such_places_per_nm2": 4.17, "r²SCAN": {"site_without_the_guest": {"neighbours": "12 Cu at a mean 2.54 Å", "Voronoi_volume_A3": 11.5}, "guest_to_neighbours_A": {"Cu": [2.48, 2.49, 2.5, 2.51, 2.52, 2.52, 2.53, 2.53, 2.53, 2.53, 2.57, 2.58]}, "guest_Voronoi_volume_A3": 11.4, "largest_move_of_the_host_A": 0.07, "guest_Bader_charge_e": 0.1, "guest_Hirshfeld_moment_muB": 0.0, "segregation_energy_eV": -0.03}}, {"form": "in place of Cu, 3.0 Å from the plane (the roomiest site)", "such_places_per_nm2": 4.17, "r²SCAN": {"site_without_the_guest": {"neighbours": "12 Cu at a mean 2.53 Å", "Voronoi_volume_A3": 11.5}, "guest_to_neighbours_A": {"Cu": [2.44, 2.49, 2.5, 2.51, 2.51, 2.52, 2.52, 2.54, 2.54, 2.56, 2.56, 2.57]}, "guest_Voronoi_volume_A3": 11.3, "largest_move_of_the_host_A": 0.08, "guest_Bader_charge_e": 0.12, "guest_Hirshfeld_moment_muB": 0.0, "segregation_energy_eV": -0.02}}], "lowest_form": {"segregation_energy_eV": {"r²SCAN": -0.56, "PBEsol": -0.55, "RPBE": -0.53}, "agreement": "The methods agree on the sign. In r²SCAN, PBEsol and RPBE the interface binds the guest. They span 0.03 eV, or 5% of the largest."}, "cohesion": {"method": "The cell is parted between its two materials by 13 Å of vacuum, with a dipole correction, and relaxed. The change in the work of separation is the guest's energy on the faces less that in its lowest form at the interface (Rice and Wang's measure), so a positive one strengthens it and a negative one embrittles it. This is ideal brittle parting, with no plasticity, and it matters only as far as the guest gathers there. r²SCAN relaxed 3 of the potential's forms on the faces. The two materials stay joined at the cell's second interface.", "lab_check": "This sort missed its lab check, of the sign of a guest's effect on adhesion. With the guest in the lowest form that counted on either face, r²SCAN (in some cases r²SCAN+rVV10) had the right sign in 12 of 13 cases where it lowers a measured adhesion, and in 6 of 11 where it raises one (3 of 11 before we found values on oxides' faces unsound, and stopped counting them). With the guest kept on the wire's face those were 9 of 13 and 9 of 11. Most of the measurements are loose, and a bare face can be far more reactive than a real one.", "doubts": ["Some of these results are doubtful; see the notes after them."], "with_the_guest_on_the_face_of_the_wire": {"form": "in place of Cu, in the outermost plane of the face of Cu", "r²SCAN": {"site_without_the_guest": {"neighbours": "9 Cu at a mean 2.52 Å"}, "guest_to_neighbours_A": {"Cu": [2.49, 2.5, 2.5, 2.5, 2.5, 2.5, 2.53, 2.53, 2.53]}, "largest_move_of_the_host_A": 0.06, "guest_Bader_charge_e": 0.0, "guest_Hirshfeld_moment_muB": 0.0, "change_in_work_function_eV": -0.01, "segregation_energy_eV": -0.43}, "PBEsol": {"guest_Hirshfeld_moment_muB": 0.0}, "RPBE": {"guest_Hirshfeld_moment_muB": 0.0}, "change_in_work_of_separation_eV_per_guest": {"r²SCAN": 0.13, "PBEsol": 0.18, "RPBE": 0.24}, "at_this_coverage": {"r²SCAN": {"J_m2": 0.03, "percent_of_the_clean_work": 0.9}}, "agreement": "The methods agree on the sign. In r²SCAN, PBEsol and RPBE it raises the work of this parting, which isn't the easiest. They span 0.11 eV, or 46% of the largest."}, "with_the_guest_on_the_face_of_the_other_material": {"form": "added, 1.3 Å beyond the outermost plane of the face of SiC", "r²SCAN": {"guest_to_neighbours_A": {"C": [1.97, 1.97, 1.97], "Si": [2.54, 2.54, 2.55]}, "largest_move_of_the_host_A": 0.21, "guest_Bader_charge_e": 1.88, "guest_Hirshfeld_moment_muB": 0.57, "change_in_work_function_eV": -0.18, "segregation_energy_eV": -1.33}, "PBEsol": {"guest_Hirshfeld_moment_muB": 0.47}, "RPBE": {"guest_Hirshfeld_moment_muB": 0.51}, "change_in_work_of_separation_eV_per_guest": {"r²SCAN": -0.77, "PBEsol": -1.28, "RPBE": -0.66}, "at_this_coverage": {"r²SCAN": {"J_m2": -0.17, "percent_of_the_clean_work": -5.6}}, "agreement": "The methods agree on the sign. In r²SCAN, PBEsol and RPBE it lowers the work of separation of the interface. They span 0.62 eV, or 48% of the largest."}, "notes_on_the_results": {"doubts": ["In r²SCAN, PBEsol and RPBE, on the faces, the cell without the guest is magnetic, and the guest can change its moments."]}}, "structure": {"about": "The lowest form at the interface, relaxed in r²SCAN, in Å, from the guest outwards. The interface is normal to z.", "cell": [[8.849, 2.189, 0.0], [-6.32, 6.568, 0.0], [0.0, 0.0, 24.694]], "atoms": "Si 0.00 0.00 0.00; C -0.01 0.00 1.91; Cu -1.27 0.72 -2.04; Cu 0.02 -1.46 -2.04; Cu 1.26 0.75 -2.04; Cu -2.53 -0.12 -0.04; Cu 1.16 2.25 -0.04; Cu 1.38 -2.12 -0.04; Cu -1.16 -2.28 -0.04; Cu -1.39 2.15 -0.04; Cu 2.55 0.13 -0.04; Si 1.69 -0.48 2.49; Si -0.44 1.72 2.49; Si -1.28 -1.23 2.49; C 2.11 -2.18 1.87; C 0.82 2.92 1.87; C 2.95 0.74 1.88; C -2.95 -0.74 1.87; C -0.84 -2.93 1.88; C -2.13 2.19 1.87; Cu -2.51 -1.50 -2.09; Cu -0.04 2.92 -2.09; Cu 2.56 -1.42 -2.08; Si 2.51 2.44 2.46; Si 0.85 -3.40 2.46; Si -3.38 0.96 2.46; Cu 3.80 -2.13 0.03; Cu -1.25 -0.72 -4.12; Cu 1.26 -0.72 -4.12; Cu 0.00 1.45 -4.12; Cu -3.79 0.74 -2.06; Cu 1.26 -3.65 -2.06; Cu 2.54 2.92 -2.06; Cu -3.80 2.17 0.06; Cu -1.26 -3.70 -2.06; Cu -2.57 2.95 -2.06; Cu 3.84 0.76 -2.06; C 1.68 -0.48 4.39; C -0.44 1.70 4.39; C -1.27 -1.22 4.39; Cu -2.53 1.47 -4.11; Cu 0.00 -2.92 -4.11; Cu 2.54 1.46 -4.11; Cu -5.07 0.02 0.06; Cu 5.10 -0.03 0.03; Si 4.62 0.24 2.48; Si 3.79 -2.68 2.48; Si 1.25 1.22 5.00; Si 0.42 -1.70 5.00; Si -1.70 0.48 5.00; C 5.05 -1.46 1.82; C -5.07 1.46 1.82; C 2.52 2.44 4.37; C 0.84 -3.41 4.37; C -3.39 0.97 4.37; Cu -3.77 -0.72 -4.13; Cu 2.52 -2.91 -4.13; Cu 1.26 3.63 -4.13; Cu 5.06 -1.46 -2.05; Cu -2.52 -2.93 -4.13; Cu -1.28 3.65 -4.13; Cu 3.80 -0.72 -4.13; Si 3.36 -0.97 5.01; Si -0.85 3.41 5.01; Si -2.54 -2.43 5.01; Cu 0.00 0.00 -6.20; C 3.79 -2.67 4.38; C 4.63 0.24 4.38; Cu 6.27 -2.21 0.03; Cu -6.29 2.19 0.06; Cu 1.25 -2.19 -6.19; Cu 1.27 2.18 -6.19; Cu 2.52 0.00 -6.19; Cu -2.52 0.01 -6.19; Cu -1.27 2.19 -6.19; Cu -1.27 -2.19 -6.19; Cu -5.05 1.46 -4.13; Si -3.80 2.67 5.00; Si -4.65 -0.24 5.00; C 1.25 1.22 6.90; C 0.41 -1.70 6.90; C -1.70 0.49 6.90; Si 6.73 -1.94 2.48; Si -0.01 0.00 7.52; Cu -3.80 2.20 -6.18; Cu 3.78 -2.18 -6.19; C 3.36 -0.98 6.91; C -0.85 3.41 6.90; C -2.54 -2.43 6.91; Cu -5.05 0.00 -6.18; Cu 5.06 0.00 -6.19; Si 2.94 0.73 7.53; Si 2.10 -2.20 7.53; Si -0.86 -2.91 7.53; Si 0.84 2.92 7.53; Si -2.11 2.19 7.53; Si -2.96 -0.73 7.53; C 6.73 -1.94 4.38; C -3.80 2.67 6.90; C -4.65 -0.24 6.90; Cu 1.26 0.72 -8.27; Cu -0.01 -1.46 -8.27; Cu -1.26 0.74 -8.27; Si -6.75 1.95 5.00; Cu 2.51 -1.46 -8.25; Cu 0.00 2.91 -8.25; Cu -2.53 -1.45 -8.25; Cu 1.25 -3.65 -8.24; Cu 2.53 2.91 -8.24; Cu -3.79 0.74 -8.24; Cu 3.79 0.73 -8.24; Cu -1.27 -3.65 -8.24; Cu -2.54 2.92 -8.24; Cu -6.33 2.19 -6.18; Cu 6.32 -2.20 -6.19; Si 5.05 -1.46 7.54; Si -5.07 1.46 7.53; C -0.01 0.00 9.42; Cu 5.05 -1.46 -8.24; C -6.75 1.95 6.90; C 2.93 0.72 9.42; C -0.86 -2.91 9.42; C -2.11 2.19 9.42; C 2.09 -2.20 9.43; C 0.85 2.93 9.43; C -2.97 -0.72 9.43; Si 1.67 -0.51 10.07; Si -0.41 1.71 10.07; Si -1.29 -1.20 10.07; Cu 1.24 -0.74 -10.36; Cu 0.01 1.45 -10.35; Cu -1.28 -0.71 -10.35; Si 2.53 2.43 10.10; Si 0.82 -3.41 10.10; Si -3.38 0.99 10.10; Cu 2.53 1.45 -10.32; Cu -0.02 -2.92 -10.32; Cu -2.53 1.47 -10.32; C 5.05 -1.46 9.43; C -5.07 1.46 9.42; Cu 3.77 -0.74 -10.29; Cu -1.26 3.65 -10.29; Cu -2.54 -2.91 -10.29; Cu 2.50 -2.93 -10.30; Cu 1.27 3.64 -10.30; Cu -3.80 -0.71 -10.29; Si 4.62 0.24 10.09; Si 3.79 -2.68 10.09; Cu -5.07 1.46 -10.29; Cu -0.01 0.00 12.12; Si 6.74 -1.94 10.09; Cu 1.25 -2.22 12.25; Cu 1.28 2.20 12.25; Cu -2.56 0.02 12.25; Cu 2.49 -0.06 12.29; Cu -1.31 -2.14 12.29; Cu -1.21 2.20 12.29; Cu -3.78 2.16 12.29; Cu 3.80 -2.24 -12.31; Cu 4.99 0.01 -12.31; Cu -5.10 -0.01 12.29; Cu -6.32 2.22 12.29; Cu 6.35 -2.15 -12.31"}, "run_times": ["relaxations with the learned potential PET-MAD, which propose the guest's sites, 3 runs (108 to 163 atoms): 118 to 490 s each on 16 vCPUs (AMD EPYC, Intel Xeon).", "r²SCAN relaxation, 15 runs (108 to 164 atoms): 94 to 402 s each on 8 vCPUs (AMD EPYC).", "r²SCAN single point, with a search for lower electronic states, in the DFT code, 10 runs (108 to 163 atoms): 354 to 1,407 s each on 16 vCPUs (AMD EPYC).", "PBEsol stresses of the perfect crystal, for its lattice, in the DFT code (1 atoms): 4 s on 16 vCPUs (AMD EPYC).", "PBEsol single point, with a search for lower electronic states, in the DFT code, 2 runs (108 atoms): 325 to 428 s each on 8 vCPUs (AMD EPYC).", "RPBE stresses of the perfect crystal, for its lattice, in the DFT code (1 atoms): 5 s on 16 vCPUs (AMD EPYC).", "RPBE single point, with a search for lower electronic states, in the DFT code, 2 runs (108 atoms): 426 to 472 s each on 8 vCPUs (AMD EPYC).", "PBEsol single point, with a search for lower electronic states, in the DFT code, 2 runs (163 atoms): 291 to 325 s each on 16 vCPUs (AMD EPYC).", "RPBE single point, with a search for lower electronic states, in the DFT code, 2 runs (163 atoms): 291 to 305 s each on 16 vCPUs (AMD EPYC).", "r²SCAN relaxation, 3 runs (163 to 164 atoms): 351 to 3,311 s each on 16 vCPUs (AMD EPYC, Intel Xeon).", "r²SCAN relaxation, 2 runs (163 atoms): 22 to 31 s each on one H100.", "r²SCAN single point, with a search for lower electronic states, in the DFT code, 2 runs (163 to 164 atoms): 907 to 1,921 s each on 32 vCPUs (AMD EPYC, Intel Xeon).", "r²SCAN single point, with a search for lower electronic states, in the DFT code, 2 runs (163 atoms): 53 to 110 s each on one H200.", "PBEsol single point, with a search for lower electronic states, in the DFT code (164 atoms): 2,003 s on 32 vCPUs (Intel Xeon).", "PBEsol single point, with a search for lower electronic states, in the DFT code (163 atoms): 61 s on one H200.", "RPBE single point, with a search for lower electronic states, in the DFT code (164 atoms): 882 s on 32 vCPUs (Intel Xeon).", "RPBE single point, with a search for lower electronic states, in the DFT code (163 atoms): 63 s on one H200.", "PBEsol single point, with a search for lower electronic states, in the DFT code (163 atoms): 42 s on one H100.", "RPBE single point, with a search for lower electronic states, in the DFT code (163 atoms): 52 s on one H100."]}